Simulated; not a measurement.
{"formula": "C24H38Si2", "space_group": "P-1", "property": "spin–orbit splittings at the band edges", "method": {"name": "r²SCAN with spin–orbit coupling", "program": "dft", "known_error": "In our tests on 11 semiconductors with no atom heavier than tellurium, r²SCAN's split-off energies were typically 5% under the measured ones (in Carrier and Wei, arXiv:cond-mat/0403409), while its gaps are usually too narrow, and its spin splittings have had only one test against measurement (Sakano et al., arXiv:1205.3005)."}, "notes": ["The bands, and so the gap, were made self-consistent with spin–orbit coupling, with no atom moved.", "The crystal has an inversion, which with time reversal keeps every level twofold, so no band's spins are split.", "Coordinates of k are in the reciprocal axes of the conventional cell.", "The remaining notes are on the crystal's structure and ground state.", "In a crystal of molecules, the gap in r²SCAN+rVV10 was typically 35 to 45% narrower than by G₀W₀ in our tests."], "values": {"r²SCAN_gap_without_the_coupling_eV": 3.01, "r²SCAN_gap_with_the_coupling_eV": 3.01, "valence_top_at": "near k = (0.25, −0.42, 0)", "conduction_bottom_at": "near k = (0.19, 0.4, 0.1)", "valence_spin_splitting_meV": 0, "valence_spin_splitting_coefficient_α_eV_Å": 0, "conduction_spin_splitting_meV": 0, "conduction_spin_splitting_coefficient_α_eV_Å": 0}, "structure": {"cell": {"a": 6.969, "b": 8.822, "c": 9.309, "alpha": 79.79, "beta": 73.4, "gamma": 78}, "sites": [["Si", "2i", 0.2136, 0.3649, 0.2442], ["C", "2i", 0.0245, 0.5452, 0.2876], ["C", "2i", 0.1529, 0.1999, 0.3961], ["C", "2i", 0.1761, 0.0245, 0.8152], ["C", "2i", 0.1915, 0.3127, 0.0636], ["C", "2i", 0.3216, 0.8807, 0.8585], ["C", "2i", 0.3614, 0.7522, 0.2801], ["C", "2i", 0.3674, 0.7937, 0.6023], ["C", "2i", 0.394, 0.7686, 0.744], ["C", "2i", 0.4268, 0.6215, 0.3921], ["C", "2i", 0.4385, 0.6515, 0.5323], ["C", "2i", 0.4885, 0.3922, 0.2296], ["C", "2i", 0.4865, 0.4668, 0.3631], ["H", "2i", -0.0101, 0.1984, 0.4268], ["H", "2i", 0.0341, 0.5886, 0.3875], ["H", "2i", 0.0422, 0.6393, 0.1937], ["H", "2i", 0.0462, 0.9911, 0.7923], ["H", "2i", 0.037, 0.2887, 0.085], ["H", "2i", 0.1284, 0.4822, 0.6902], ["H", "2i", 0.1194, 0.0985, 0.9056], ["H", "2i", 0.1973, 0.2106, 0.4967], ["H", "2i", 0.2052, 0.81, 0.3226], ["H", "2i", 0.2111, 0.4071, 0.9699], ["H", "2i", 0.2319, 0.0881, 0.3572], ["H", "2i", 0.2505, 0.0949, 0.7138], ["H", "2i", 0.2477, 0.8193, 0.9673], ["H", "2i", 0.2967, 0.2085, 0.0261], ["H", "2i", 0.2974, 0.9029, 0.5506], ["H", "2i", 0.3713, 0.7106, 0.1744], ["H", "2i", 0.4586, 0.8413, 0.2542], ["H", "2i", 0.4512, 0.9173, 0.8803], ["H", "2i", 0.4539, 0.5433, 0.8812]], "relaxed_in": "r²SCAN+rVV10", "starting_structure": "a measured one from the Crystallography Open Database"}, "ground_state": {"method": "r²SCAN+rVV10", "program": "dft", "energy_above_hull_meV_per_atom": 80, "magnetic_order": "none"}, "notes_on_the_results": {"notes": ["Without the coupling, neither edge is a threefold level that lies clear of the other bands, so no split-off energy is given.", "The remaining notes are on the crystal's structure and ground state.", "Its volume ends 7% smaller than in the measured structure from which it began. The calculation leaves out thermal and zero-point expansion."]}, "run_times": {"this_property": ["r²SCAN single point, 2 runs (64 atoms): 13 s (24 k-points) and 21 s (84 k-points) on 16 vCPUs (AMD EPYC).", "r²SCAN single point with band energies, 2 runs (64 atoms, 24 k-points): 16 s (bands at 77 k-points) and 18 s (bands at 57 k-points) on 16 vCPUs (AMD EPYC).", "r²SCAN+SOC single point with band energies (64 atoms, 24 k-points, with a search for the band edges over many further k-points): 20 s on 16 vCPUs (AMD EPYC).", "Together these used 23 vCPU-minutes."]}}